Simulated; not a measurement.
{"formula": "C16H14O4", "space_group": "P-1", "property": "refractive index and optical absorption", "method": {"name": "r²SCAN+rVV10 by independent particles, moved to HSE06's gap, without excitons, local fields, phonons or spin–orbit coupling", "program": "dft", "known_error": "In our tests on three crystals of molecules or rare-gas atoms the refractive index was 6 to 9% too high, partly because their relaxed cells are denser than the measured ones."}, "notes": ["Local fields, which are strong in a molecule or a molecular ion, would lower the index most along its bonds, and can halve the birefringence, though they hardly changed a carbonate's.", "The onsets rest on HSE06's gap, which is too narrow in such crystals, and leave out excitons, which lower a real edge and so take back much of that error, or reverse it. In our two tests, that gap lay 0.3 and 0.4 eV above the measured edge of absorption.", "The remaining notes are on the crystal's structure and ground state.", "In a crystal of molecules, the gap in r²SCAN+rVV10 was typically 35 to 45% narrower than by G₀W₀ in our tests."], "values": {"refractive_index_at_long_wavelengths": 1.84, "electronic_permittivity": 3.39, "refractive_index_at_589_nm": 1.96, "refractive_index_at_589_nm_by_polarisation": {"at 27° from c": 1.61, "at 37° from a": 2.04, "at 34° from b": 2.18}, "birefringence_at_long_wavelengths": 0.371, "birefringence_at_589_nm": 0.569, "abbe_number": 5.3, "onset_of_direct_absorption_at_1_per_μm_eV": 2.8, "onset_above_band_gap_eV": 0.01, "onset_of_direct_absorption_at_10_per_μm_eV": 2.83, "direct_absorption_at_589_nm_per_μm": 0, "efficiency_of_an_ideal_solar_cell_0.5_μm_thick_by_direct_absorption_percent": 6.6}, "structure": {"cell": {"a": 6.287, "b": 9.812, "c": 10.338, "alpha": 113.92, "beta": 90.39, "gamma": 97.87}, "sites": [["C", "2i", 0.0106, 0.3693, 0.1088], ["C", "2i", 0.0201, 0.5314, 0.1792], ["C", "2i", 0.0212, 0.7543, 0.6669], ["C", "2i", 0.0548, 0.8469, 0.3206], ["C", "2i", 0.0947, 0.8453, 0.8204], ["C", "2i", 0.1328, 0.2444, 0.6709], ["C", "2i", 0.1491, 0.4023, 0.7387], ["C", "2i", 0.1779, 0.7362, 0.8784], ["C", "2i", 0.1734, 0.6864, 0.5866], ["C", "2i", 0.1997, 0.6258, 0.1659], ["C", "2i", 0.2171, 0.7827, 0.241], ["C", "2i", 0.2885, 0.9659, 0.8318], ["C", "2i", 0.3382, 0.4951, 0.7238], ["C", "2i", 0.3597, 0.6642, 0.7884], ["C", "2i", 0.3879, 0.7175, 0.6654], ["C", "2i", 0.4596, 0.8893, 0.7328], ["H", "2i", 0.0332, 0.1033, 0.1153], ["H", "2i", 0.0691, 0.9683, 0.378], ["H", "2i", 0.1427, 0.2552, 0.3731], ["H", "2i", 0.15, 0.6152, 0.4741], ["H", "2i", 0.2339, 0.0525, 0.8049], ["H", "2i", 0.2421, 0.8053, 0.9881], ["H", "2i", 0.3202, 0.4605, 0.0422], ["H", "2i", 0.3533, 0.0225, 0.9425], ["H", "2i", 0.3631, 0.851, 0.2339], ["H", "2i", 0.4049, 0.2624, 0.6034], ["H", "2i", 0.383, 0.0849, 0.2093], ["H", "2i", 0.479, 0.9279, 0.6476], ["H", "2i", 0.5124, 0.703, 0.8534], ["H", "2i", 0.5069, 0.6588, 0.5975], ["O", "2i", 0.1579, 0.3133, 0.0353], ["O", "2i", 0.2901, 0.177, 0.596], ["O", "2i", 0.357, 0.573, 0.0826], ["O", "2i", 0.4875, 0.4368, 0.6539]], "relaxed_in": "r²SCAN+rVV10", "starting_structure": "a measured one from the Crystallography Open Database"}, "ground_state": {"method": "r²SCAN+rVV10", "program": "dft", "energy_above_hull_meV_per_atom": 200, "magnetic_order": "none"}, "notes_on_the_results": {"notes": ["Every transition is moved up by 0.72 eV, which makes the least direct gap 2.79 eV, as in HSE06. That is also its band gap, to within 0.02 eV.", "The transition across r²SCAN+rVV10's least direct gap, at Γ, is forbidden or nearly so: its Kane energy 2|p|²/m is under 0.01 eV. The first transition at that point whose mean Kane energy is 1 eV or more lies 0.08 eV higher. But absorption is strong just above that gap, so the transition across the least direct gap doesn't describe the edge.", "Some polarisation reaches 1 per μm at 2.79 eV, and at 3.62 eV all of them do, a spread of 0.83 eV. The first polarisation lies at 50° from a and the last at 50° from a, 18° apart. In between, the strongest absorption falls back to 0.00 per μm, at 3.48 eV.", "Up to 10 eV, the mean ε₂, smoothed by 0.1 eV, has 6 peaks, of which the lowest in energy and the most prominent are 3.2 at 3.0 eV, 3.4 at 4.6 eV, 2.0 at 5.6 eV and 3.1 at 6.3 eV.", "Sunlight (AM1.5G) offers 3.2 mA/cm² above the band gap of 2.78 eV, of which a film 500 nm thick on a mirror, with no reflection at its front, absorbs 2.9. With only the radiative loss of a perfect absorber with that gap, a film's efficiency would be 6.6%.", "The remaining notes are on the crystal's structure and ground state.", "Its volume ends 6% smaller than in the measured structure from which it began. The calculation leaves out thermal and zero-point expansion."]}, "run_times": {"this_property": ["HSE06 single point with band energies (68 atoms, 24 k-points, bands at 4 k-points): 55 s on 32 vCPUs (Intel Xeon).", "r²SCAN+rVV10 single point with independent-particle optics (68 atoms, 36 k-points, 18-point k-mesh for the optics, 252 bands, k·p interpolation between the k-points): 31 s on 16 vCPUs (AMD EPYC).", "r²SCAN+rVV10 single point with independent-particle optics (68 atoms, 36 k-points, 1 k-point for the optics, 85 empty bands): 32 s on 16 vCPUs (AMD EPYC).", "Together these used 46 vCPU-minutes."]}}